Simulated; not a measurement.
{"formula": "CaMgSi2O6", "space_group": "C2/c", "property": "infrared spectrum", "method": {"name": "r²SCAN, from the harmonic vibrations at Γ and the Born charges", "program": "dft", "known_error": "In our tests of r²SCAN on 200 measured infrared and Raman lines of 41 crystals, half of the frequencies were within 1.6% and nine in ten within 7%, soft ones worst, but no intensity was compared with a measurement."}, "notes": ["By symmetry, the optical modes are 14Ag + 16Bg, seen in Raman spectra alone; and 13Au + 14Bu, seen in infrared spectra alone.", "Only a few kinds of bond are examined in naming a mode's motion, so it may also stretch others.", "The lines are at their harmonic, transverse frequencies. Stability away from Γ wasn't calculated. Intensities are areas, averaged over directions and for a mole of the formula as it's written. A relative one has the largest as 100, and is null where symmetry forbids the line. Brackets give the direction of the field that is absorbed. Only the main shares of the kinetic energy are given.", "The remaining notes are on the crystal's structure and ground state.", "The gap in r²SCAN is typically 20 to 30% too narrow, by our tests."], "caution": "Some of these results are doubtful; see the notes after them.", "values": {"infrared_active_lines": 27, "strongest_line_cm-1": 955, "its_intensity_km_per_mol": 1261, "total_intensity_km_per_mol": 7081, "highest_polar_longitudinal_frequency_cm-1": 1120, "lines": [{"frequency_cm-1": 56, "symmetry": "Bu (⊥ b)", "relative_intensity": 0, "raman_active": false, "kinetic_energy": "O 87%"}, {"frequency_cm-1": 76, "symmetry": "Ag", "relative_intensity": null, "raman_active": true, "kinetic_energy": "O 81%, Si 16%"}, {"frequency_cm-1": 80, "symmetry": "Bg", "relative_intensity": null, "raman_active": true, "kinetic_energy": "Ca 43%, O 39%, Si 16%"}, {"frequency_cm-1": 119, "symmetry": "Bg", "relative_intensity": null, "raman_active": true, "kinetic_energy": "O 73%, Si 22%"}, {"frequency_cm-1": 157, "symmetry": "Au (∥ b)", "relative_intensity": 8, "raman_active": false, "kinetic_energy": "O 71%"}, {"frequency_cm-1": 161, "symmetry": "Ag", "relative_intensity": null, "raman_active": true, "kinetic_energy": "O 45%, Mg 31%, Si 21%"}, {"frequency_cm-1": 169, "symmetry": "Bu (⊥ b)", "relative_intensity": 2, "raman_active": false, "kinetic_energy": "Ca 53%, O 25%, Mg 16%"}, {"frequency_cm-1": 170, "symmetry": "Bg", "relative_intensity": null, "raman_active": true, "kinetic_energy": "O 51%, Mg 33%"}, {"frequency_cm-1": 179, "symmetry": "Ag", "relative_intensity": null, "raman_active": true, "kinetic_energy": "O 43%, Si 30%, Ca 27%"}, {"frequency_cm-1": 202, "symmetry": "Bg", "relative_intensity": null, "raman_active": true, "kinetic_energy": "Ca 46%, O 29%, Mg 18%"}, {"frequency_cm-1": 248, "symmetry": "Au (∥ b)", "relative_intensity": 0, "raman_active": false, "kinetic_energy": "Mg 42%, O 29%, Ca 20%"}, {"frequency_cm-1": 252, "symmetry": "Bu (⊥ b)", "relative_intensity": 5, "raman_active": false, "kinetic_energy": "O 85%"}, {"frequency_cm-1": 259, "symmetry": "Bg", "relative_intensity": null, "raman_active": true, "kinetic_energy": "O 48%, Mg 32%"}, {"frequency_cm-1": 259, "symmetry": "Ag", "relative_intensity": null, "raman_active": true, "kinetic_energy": "O 55%, Ca 41%"}, {"frequency_cm-1": 266, "symmetry": "Bu (⊥ b)", "relative_intensity": 19, "raman_active": false, "kinetic_energy": "Ca 39%, O 25%, Mg 23%"}, {"frequency_cm-1": 276, "symmetry": "Au (∥ b)", "relative_intensity": 15, "raman_active": false, "kinetic_energy": "O 49%, Ca 44%"}, {"frequency_cm-1": 277, "symmetry": "Ag", "relative_intensity": null, "raman_active": true, "kinetic_energy": "O 61%, Si 21%, Ca 18%"}, {"frequency_cm-1": 297, "symmetry": "Au (∥ b)", "relative_intensity": 0, "raman_active": false, "kinetic_energy": "O 91%"}, {"frequency_cm-1": 298, "symmetry": "Bg", "relative_intensity": null, "raman_active": true, "kinetic_energy": "O 55%, Ca 29%"}, {"frequency_cm-1": 306, "symmetry": "Bu (⊥ b)", "relative_intensity": 0, "raman_active": false, "kinetic_energy": "O 77%, Si 16%"}, {"frequency_cm-1": 307, "symmetry": "Ag", "relative_intensity": null, "raman_active": true, "kinetic_energy": "Mg 51%, O 42%"}, {"frequency_cm-1": 334, "symmetry": "Bu (⊥ b)", "relative_intensity": 21, "raman_active": false, "kinetic_energy": "Mg 39%, Ca 35%, O 23%"}, {"frequency_cm-1": 338, "symmetry": "Bg", "relative_intensity": null, "raman_active": true, "kinetic_energy": "O 42%, Ca 35%"}, {"frequency_cm-1": 353, "symmetry": "Ag", "relative_intensity": null, "raman_active": true, "kinetic_energy": "O 79%, Si 18%"}, {"frequency_cm-1": 368, "symmetry": "Bg", "relative_intensity": null, "raman_active": true, "kinetic_energy": "O 78%"}, {"frequency_cm-1": 399, "symmetry": "Au (∥ b)", "relative_intensity": 19, "raman_active": false, "kinetic_energy": "O 71%, Mg 26%"}, {"frequency_cm-1": 409, "symmetry": "Bu (⊥ b)", "relative_intensity": 3, "raman_active": false, "kinetic_energy": "O 58%, Mg 26%"}, {"frequency_cm-1": 413, "symmetry": "Ag", "relative_intensity": null, "raman_active": true, "kinetic_energy": "O 85%"}, {"frequency_cm-1": 423, "symmetry": "Au (∥ b)", "relative_intensity": 0, "raman_active": false, "kinetic_energy": "O 55%, Si 39%"}, {"frequency_cm-1": 425, "symmetry": "Bu (⊥ b)", "relative_intensity": 21, "raman_active": false, "kinetic_energy": "O 65%, Si 18%"}, {"frequency_cm-1": 469, "symmetry": "Bg", "relative_intensity": null, "raman_active": true, "kinetic_energy": "O 74%, Si 17%"}, {"frequency_cm-1": 471, "symmetry": "Au (∥ b)", "relative_intensity": 11, "raman_active": false, "kinetic_energy": "O 80%"}, {"frequency_cm-1": 476, "symmetry": "Bg", "relative_intensity": null, "raman_active": true, "kinetic_energy": "O 52%, Si 24%, Mg 20%"}, {"frequency_cm-1": 481, "symmetry": "Au (∥ b)", "relative_intensity": 5, "raman_active": false, "kinetic_energy": "O 76%, Si 22%"}, {"frequency_cm-1": 504, "symmetry": "Bu (⊥ b)", "relative_intensity": 54, "raman_active": false, "kinetic_energy": "O 65%, Si 27%"}, {"frequency_cm-1": 509, "symmetry": "Bg", "relative_intensity": null, "raman_active": true, "kinetic_energy": "O 79%"}, {"frequency_cm-1": 515, "symmetry": "Au (∥ b)", "relative_intensity": 8, "raman_active": false, "kinetic_energy": "O 91%"}, {"frequency_cm-1": 519, "symmetry": "Ag", "relative_intensity": null, "raman_active": true, "kinetic_energy": "O 79%, Si 21%"}, {"frequency_cm-1": 552, "symmetry": "Ag", "relative_intensity": null, "raman_active": true, "kinetic_energy": "O 59%, Si 33%"}, {"frequency_cm-1": 584, "symmetry": "Bu (⊥ b)", "relative_intensity": 9, "raman_active": false, "kinetic_energy": "O 56%, Si 25%, Mg 16%"}, {"frequency_cm-1": 603, "symmetry": "Bg", "relative_intensity": null, "raman_active": true, "kinetic_energy": "Mg 43%, O 42%"}, {"frequency_cm-1": 613, "symmetry": "Bu (⊥ b)", "relative_intensity": 25, "raman_active": false, "kinetic_energy": "O 37%, Si 32%, Mg 30%"}, {"frequency_cm-1": 628, "symmetry": "Ag", "relative_intensity": null, "raman_active": true, "kinetic_energy": "O 65%, Si 31%"}, {"frequency_cm-1": 733, "symmetry": "Bg", "relative_intensity": null, "raman_active": true, "kinetic_energy": "Si 86%", "motion": "stretches Si–O"}, {"frequency_cm-1": 739, "symmetry": "Au (∥ b)", "relative_intensity": 0, "raman_active": false, "kinetic_energy": "Si 87%", "motion": "stretches Si–O"}, {"frequency_cm-1": 872, "symmetry": "Bg", "relative_intensity": null, "raman_active": true, "kinetic_energy": "O 76%, Si 24%", "motion": "stretches Si–O"}, {"frequency_cm-1": 883, "symmetry": "Au (∥ b)", "relative_intensity": 42, "raman_active": false, "kinetic_energy": "O 79%, Si 21%", "motion": "stretches Si–O"}, {"frequency_cm-1": 919, "symmetry": "Bu (⊥ b)", "relative_intensity": 89, "raman_active": false, "kinetic_energy": "O 67%, Si 33%", "motion": "stretches Si–O"}, {"frequency_cm-1": 955, "symmetry": "Bu (⊥ b)", "relative_intensity": 100, "raman_active": false, "kinetic_energy": "O 78%, Si 22%", "motion": "stretches Si–O"}, {"frequency_cm-1": 956, "symmetry": "Ag", "relative_intensity": null, "raman_active": true, "kinetic_energy": "O 78%, Si 22%", "motion": "stretches Si–O"}, {"frequency_cm-1": 975, "symmetry": "Ag", "relative_intensity": null, "raman_active": true, "kinetic_energy": "O 61%, Si 39%", "motion": "stretches Si–O"}, {"frequency_cm-1": 998, "symmetry": "Bg", "relative_intensity": null, "raman_active": true, "kinetic_energy": "O 62%, Si 37%", "motion": "stretches Si–O"}, {"frequency_cm-1": 1006, "symmetry": "Ag", "relative_intensity": null, "raman_active": true, "kinetic_energy": "O 68%, Si 32%", "motion": "stretches Si–O"}, {"frequency_cm-1": 1016, "symmetry": "Bu (⊥ b)", "relative_intensity": 37, "raman_active": false, "kinetic_energy": "O 63%, Si 37%", "motion": "stretches Si–O"}, {"frequency_cm-1": 1020, "symmetry": "Au (∥ b)", "relative_intensity": 12, "raman_active": false, "kinetic_energy": "O 91%", "motion": "stretches Si–O"}, {"frequency_cm-1": 1031, "symmetry": "Bg", "relative_intensity": null, "raman_active": true, "kinetic_energy": "O 87%", "motion": "stretches Si–O"}, {"frequency_cm-1": 1039, "symmetry": "Au (∥ b)", "relative_intensity": 55, "raman_active": false, "kinetic_energy": "O 60%, Si 40%", "motion": "stretches Si–O"}]}, "structure": {"cell": {"a": 10.012, "b": 9.699, "c": 5.505, "beta": 110.84}, "sites": [["Ca", "4e", 0, 0.107, 0.25], ["Mg", "4e", 0, 0.7601, 0.25], ["Si", "8f", 0.1996, 0.417, 0.1987], ["O", "8f", 0.1143, 0.2751, 0.1114], ["O", "8f", 0.1272, 0.096, 0.6861], ["O", "8f", 0.1547, 0.4882, 0.4315]], "relaxed_in": "r²SCAN", "starting_structure": "a calculated one from the Materials Project"}, "ground_state": {"method": "r²SCAN", "program": "dft", "energy_above_hull_meV_per_atom": 80, "magnetic_order": "none"}, "notes_on_the_results": {"notes": ["The second strongest line, at 919 cm⁻¹, is 89% as strong as the strongest, so a small error could make them change places.", "The Born charges, as means over directions and each element's atoms, are 2.37 for Ca, 2.00 for Mg, 3.23 for Si and −1.81 for O. A line's dipole needn't follow from the mean Born charges, since their principal values run from −3.02 to −1.13 for O.", "The remaining notes are on the crystal's structure and ground state.", "The crystal lies 80 meV per atom above another structure of this formula, a measured one (COD 1000007) in space group C2/c too but with its atoms arranged differently."]}, "run_times": {"this_property": ["r²SCAN DFPT Γ-point phonons, permittivity and Born charges with their ground state (20 atoms, 36 k-points, further k-points of its own for the field's response): 26 s on 16 vCPUs (AMD EPYC)."]}}